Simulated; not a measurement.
{"formula": "LaPt4Ga2Al", "space_group": "R-3m", "property": "orbital make-up of the electronic states", "method": {"name": "r²SCAN, with Löwdin's projections of the states", "program": "our DFT code", "known_error": "In our tests on 61 crystals, our DFT code and VASP agreed within 0.05 eV on a centre and 1 point on a share nine times in ten, but another choice of orbitals often changes a share by 10 to 60% of itself, and typically moves a centre by 0.1 eV, or by 0.3 for an early metal's d and 0.7 for a metal's p."}, "notes": ["Our DFT code projects the states on free atoms' orbitals, made orthogonal by Löwdin's method, and our own script averages over energy, so counts and shares are approximate.", "A shell's centre is the mean energy of the middle 80% of its filled states, over all its element's atoms, and its marks are the means around their 10% and 90% points. Its count includes its share of the bonds, so a formally empty shell has one too.", "Energies are from the Fermi level, and states are counted down to −12 eV, or −17 for La 5d, Ga 4s, Ga 4p and Al 3p. A shell may have gaps between its marks, so its centre is a mean and needn't be a level. Weight in a distant band can pull a mark far out, and the centre too.", "Densities of states are of both spins, and are converged to about 5%, except beside narrow peaks and in dips. Those at the Fermi level are averaged over about 0.1 eV, so beside a steep edge they take in its tail.", "The rest of the states lies in shells that aren't named, such as most elements' outer s, or in no orbital, as between the atoms. Most metals' empty p shells aren't projected on, so their neighbours' counts and shares take in part of that weight.", "The d shell of La is wide enough to take in part of the neighbours' states, so its weight in the filled states and at the Fermi level can be too high.", "The f shell of La is empty in the free atom, so its count is mixed in from other states, and its weight in the filled states and at the Fermi level depends much on the projection.", "These states are calculated without spin–orbit coupling, which would split Pt 5d."], "structure": {"cell": {"a": 4.289, "c": 26.783}, "sites": [["La", "3a", 0, 0, 0], ["Pt", "6c", 0, 0, 0.1377], ["Pt", "6c", 0, 0, 0.4069], ["Ga", "6c", 0, 0, 0.2425], ["Al", "3b", 0, 0, 0.5]], "relaxed_in": "r²SCAN", "starting_structure": "a calculated one from the Alexandria database"}, "values": {"filled_shells": {"La 5d": {"electrons_per_atom": 2.0, "centre_eV": -2.47, "lower_mark_eV": -6.2, "upper_mark_eV": -0.5}, "La 4f": {"electrons_per_atom": 0.2, "centre_eV": -1.93, "lower_mark_eV": -4.5, "upper_mark_eV": -0.3}, "Pt 5d": {"electrons_per_atom": 9.0, "centre_eV": -3.82, "lower_mark_eV": -6.0, "upper_mark_eV": -2.1}, "Ga 4s": {"electrons_per_atom": 1.1, "centre_eV": -7.37, "lower_mark_eV": -9.6, "upper_mark_eV": -2.4}, "Ga 4p": {"electrons_per_atom": 2.2, "centre_eV": -3.94, "lower_mark_eV": -7.8, "upper_mark_eV": -0.7}, "Al 3p": {"electrons_per_atom": 2.1, "centre_eV": -5.36, "lower_mark_eV": -9.1, "upper_mark_eV": -1.1}}, "states_at_the_fermi_level_per_eV_per_atom": 0.25, "mean_states_per_eV_per_atom_in_ranges_from_the_fermi_level": {"−1.5 to 0 eV": 0.39, "−0.3 to 0 eV": 0.28, "0 to 0.3 eV": 0.24, "0 to 1.5 eV": 0.39}, "shares_at_the_fermi_level_percent": {"Pt 5d": 25, "Ga 4p": 25, "La 5d": 17, "Al 3p": 9, "Ga 4s": 4, "La 4f": 3, "the rest": 18}, "states_at_the_fermi_level_per_eV_per_atom_of_its_element": {"La 5d": 0.34, "La 4f": 0.055, "Pt 5d": 0.13, "Ga 4s": 0.035, "Ga 4p": 0.25, "Al 3p": 0.17}}, "ground_state": {"method": "r²SCAN", "program": "our DFT code", "energy_above_hull_meV_per_atom": 40, "magnetic_order": "none"}, "notes_on_the_results": {"notes": ["Within 1.5 eV of the Fermi level the density of states, per eV and atom and averaged over about 0.1 eV, is highest (0.51) at −0.90 eV. Within 1.5 eV of the Fermi level it is lowest (0.24) at +0.15 eV."]}, "run_times": {"this_property": ["Our DFT code, r²SCAN single point with density of states (8 atoms, 10×10×10 k-mesh, 18×18×18 k-mesh for the density of states): 23 s on 16 vCPUs (AMD EPYC)."]}}